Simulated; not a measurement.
{"formula": "Ti3AlC2", "space_group": "P6_3/mmc", "property": "the phonon spectrum, its stability, and the vibrational entropy and zero-point energy", "method": {"name": "harmonic phonons, starting from the crystal as relaxed in r²SCAN", "program": "dft", "settings": {"functional": "r2SCAN"}, "run_in": "r²SCAN", "by_quantity": ["standard entropy: r²SCAN, harmonic, at 298 K", "heat capacity: r²SCAN, harmonic, at constant volume, at 298 K", "highest phonon at Γ without LO–TO splitting: r²SCAN, harmonic"], "in_general": "Force constants come from frozen waves, after relaxing the crystal again if the functional is another, and the LO–TO splitting from Born charges. Anharmonicity is left out, so a structure that heat keeps stable can have imaginary modes. Soft modes depend strongly on the cell, and therefore on the functional. Nine in ten simple crystals' entropies lie within 6% of measured ones (76 tests; CRC Handbook; Robie and Hemingway, 1995). The DFT code gives the forces and Born charges. Our own scripts find the force constants and frequencies at the calculated wavevectors. phonopy interpolates between them, and the scripts sum over its modes."}, "notes": ["Harmonic phonons with r²SCAN, by frozen waves at 8 distinct wavevectors, interpolated by phonopy from a superlattice that is at least 12 Å across. The electrons are smeared by 0.15 eV, which weakens any anomaly that comes from the Fermi surface.", "Dispersion: every mode's frequency in cm⁻¹ along three lines from Γ, in the reciprocal axes of the conventional cell, up to the wave that doubles the primitive cell. A point with * is interpolated."], "structure": {"cell": {"a": 3.069, "c": 18.631}, "sites": [["Ti", "2a", 0, 0, 0], ["Ti", "4f", "1/3", "2/3", 0.1271], ["Al", "2b", 0, 0, 0.25], ["C", "4f", "1/3", "2/3", 0.5694]], "relaxed_in": "r²SCAN", "starting_structure": "a calculated one from the Materials Project"}, "values": {"has_no_imaginary_phonon_by_r²SCAN": true, "lowest_optical_phonon_at_Γ_(negative_if_imaginary)_by_r²SCAN_in_cm⁻¹": 77, "highest_phonon_at_Γ_without_the_LO_shift_by_r²SCAN_in_cm⁻¹": 672, "lowest_phonon_among_the_waves_that_double_the_cell_(negative_if_imaginary)_by_r²SCAN_in_cm⁻¹": 48, "most_imaginary_phonon_(negative_or_0_if_there_is_none)_by_r²SCAN_in_cm⁻¹": 0, "top_of_the_phonon_spectrum_by_r²SCAN_in_cm⁻¹": 709, "mean_phonon_frequency_by_r²SCAN_in_cm⁻¹": 388, "ratio_of_the_lowest_phonon_gap's_upper_edge_to_its_lower_(1_if_there_is_no_gap)_by_r²SCAN": 1.32, "zero-point_energy_by_r²SCAN_in_meV_per_atom": 72.1, "vibrational_entropy_at_298_K_by_r²SCAN_in_J/(K·mol_of_atoms)": 16.0, "harmonic_heat_capacity_at_298_K_by_r²SCAN_in_J/(K·mol_of_atoms)": 18.5}, "notes_on_the_results": {"notes": ["Stability: no mode is imaginary at the wavevectors that were calculated, and the interpolation finds none between them, though it can miss a weak instability to a uniform strain.", "At Γ the optical modes are at 77 (×2), 118, 128 (×2), 170 (×2), 185 (×2), 202, 203 (×2), 276, 280 (×2), 281 (×2), 292, 347, 399, 414, 548, 557, 627 (×2), 627 (×2), 628 (×2), 628 (×2), 669 and 672 cm⁻¹. The whole spectrum's top is 709 cm⁻¹.", "On the zone's boundary, where a wave doubles the cell, the lowest mode at each point is 48 cm⁻¹ at A, 150 cm⁻¹ at M and 150 cm⁻¹ at L. The softest has 76% of its kinetic energy on Ti, 13% on C and 11% on Al, and moves the atoms mostly perpendicular to c.", "Branches, with each element's share of their kinetic energy: 24 from 0 to 414 cm⁻¹ (72% Ti, 25% Al); 12 from 548 to 709 cm⁻¹ (94% C). The gap between them is 134 cm⁻¹ wide, and the frequency of its upper edge is 1.32 times that of its lower edge.", "The mean frequency is 388 cm⁻¹. By element it is 299 for Ti, 221 for Al and 604 for C. At 298 K the root-mean-square displacement along one axis, averaged over all directions, is 0.052 Å for Ti, 0.087 Å for Al and 0.059 Å for C.", "The zero-point energy is 72.1 meV per atom, and the vibrational free energy, with it, is 52 meV per atom at 298 K, −23 at 600 K and −177 at 1000 K. At 298 K the entropy is 16.0 and the heat capacity at constant volume 18.5 J/(K·mol of atoms), which is 74% of 3R. These leave out anharmonicity, thermal expansion and the electrons' part.", "Along (ζ, 0, 0), ζ = 0: 0 (×3), 77 (×2), 118, 128 (×2), 170 (×2), 185 (×2), 202, 203 (×2), 276, 280 (×2), 281 (×2), 292, 347, 399, 414, 548, 557, 627 (×2), 627 (×2), 628 (×2), 628 (×2), 669, 672; ζ = 1/4: 145, 146, 152, 169, 179, 185, 199, 208, 222, 226, 235, 235, 253, 274, 283, 289, 292, 293, 295, 324, 337, 358, 386, 392, 566, 566, 617, 617, 620, 621, 631, 631, 639, 640, 666, 667; ζ = 1/2: 150, 151, 188, 191, 256, 260, 265, 267, 270, 271, 272 (×2), 278, 292, 293, 304, 315, 315, 326, 343, 354, 356, 398, 402, 574, 577, 585, 586, 616, 617, 629, 629, 666, 667, 709, 709.", "Along (ζ, ζ, 0), ζ = 0: as above; ζ = 1/3*: 177 (×2), 210 (×2), 256, 267, 274, 283 (×2), 286 (×2), 305, 307 (×2), 307, 308 (×2), 334, 353, 358 (×2), 359 (×2), 360, 578 (×2), 579 (×2), 645, 646, 659 (×2), 660 (×2), 680, 682; ζ = 1/2: 150, 151, 188, 191, 256, 260, 265, 267, 270, 271, 272 (×2), 278, 292, 293, 304, 315, 315, 326, 343, 354, 356, 398, 402, 574, 577, 585, 586, 616, 617, 629, 629, 666, 667, 709, 709.", "Along (0, 0, ζ), ζ = 0: as above; ζ = 1/4*: 25 (×2), 38, 68 (×2), 105, 135 (×2), 162 (×2), 190 (×2), 202 (×2), 213, 259, 280 (×2), 281 (×2), 307, 341, 402, 412, 549, 556, 627 (×2), 627 (×2), 628 (×2), 628 (×2), 669, 672; ζ = 1/2: 48 (×4), 75 (×2), 149 (×4), 197 (×4), 235 (×2), 281 (×4), 326 (×2), 408 (×2), 553 (×2), 627 (×4), 628 (×4), 670 (×2)."]}, "run_times": {"this_calculation": ["r²SCAN single point (12 atoms, 1,024 k-points): 16 s on 4 vCPUs (AMD EPYC).", "r²SCAN single point, 47 runs: from 31 s (12 atoms, 1,024 k-points) to 7.1 min (48 atoms, 256 k-points) on 16 vCPUs, summing to 2.5 h.", "phonopy, phonon spectrum and thermal properties from given force constants (12 atoms): 3 s on 4 vCPUs (Intel Xeon).", "phonopy, phonon dispersion from given force constants (12 atoms): 2 s on 4 vCPUs (Intel Xeon).", "Together these used 40 vCPU-hours."]}}